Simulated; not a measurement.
{"property": "XPS core-level shifts at a defect", "host": "silicon", "formula": "Si", "space_group": "Fd-3m", "defect": "Pt on a site of Si", "symbol": "Pt_Si(+2)", "charge": 2, "method": "Every value is calculated by DFT, and not measured, in the plane-wave PAW program VASP 6.6.1. The cell has 216 sites, on a lattice from r²SCAN in our DFT code, with one mean-value k-point, a cutoff of 320 eV and the PAW files Pt and Si_GW. The start is the lowest state of this charge in an earlier search of many sites, shapes and spins, in r²SCAN and HSE06. Its relaxation is in the meta-GGA r²SCAN, as a closed shell. That state's bonds, charges and core levels are used to choose at most three atoms, within 5.5 Å of the defect. On that structure, r²SCAN, the screened hybrid HSE06 and the GGA PBEsol give each one's binding energy as the difference of two total energies (ΔSCF), without and with a whole core hole. Its electron leaves the cell, the valence electrons relax, and the atoms and the other core electrons are held. The hole has no spin, and there is no spin–orbit coupling. Such an energy holds a constant of the PAW file, so only its shift is given, from a reference in the same supercell. Our own code aligns each cell with the perfect one by its far atoms' core levels, and takes out the potential of a charged defect's images, as Kumagai and Oba's point charges (Phys. Rev. B 89, 195205) in the crystal's calculated static permittivity. The warm-ups start from neutral atoms' density, which in a charged cell draws a harmless warning from VASP's mixer (BRMIX).", "definitions": "A positive shift is to a higher binding energy. It's that between two peaks of one sample, with one Fermi level, in the limit of few defects. A defect that moves the Fermi level also moves all the peaks together, which isn't counted. A charged defect's own potential is counted, with no screening by free carriers or by a nearby defect of the other sign. The initial-state part is from the Kohn–Sham core level in the ground state, and the screening part is the rest, which is negative where the electrons screen the hole better than at the reference. The final state is the one that an SCF with a closed shell reached, and there are no satellites, widths or intensities. Few atoms lie beside a dilute defect, so a shift doesn't show that its peak could be seen. A small v is a vacancy.", "lab_check": "This method missed its lab check, whose mark was a mean miss of 25%. On 36 shifts of a host's atom with one or two known bonds changed, r²SCAN's mean miss was 0.63 eV, or 56% of the measured shifts' mean size (59% in HSE06 and 52% in PBEsol). Of the 34 that were measured at 0.3 eV or more, it gave 33 the right sign and 1 almost no shift, but it gave the smaller shift of Si–H in silicon the wrong sign. All are lines of O, C, Si, Ge or As, so no metal's line was checked, and none was measured at a lone defect in a bulk crystal. They are of the same bond at a surface, at an interface or in a film, where its strain, screening and charge differ. Our shift was too large in 13 of the 14 where our defect was charged (mostly O–H), and too small in 15 of the 22 where it was neutral. On 6 shifts between two forms of a guest, mostly in heavily doped or implanted samples, r²SCAN's mean miss was 2.55 eV (89%), with every sign right. Most of that miss is from two shifts in SiO₂ between forms of opposite charge, which it made about 2.5 times too large.", "known_error": "In our tests in r²SCAN, a cell about twice as large moved 35 shifts at 16 charged defects by a mean 0.02 eV (1.5% of their mean size) and at most 0.08, and 12 shifts at 6 neutral ones by a mean 0.04 eV (6%) and at most 0.15, at a deep defect in silicon. A cutoff of 600 eV with harder PAW files for the light elements moved 20 shifts by a mean 0.01 eV (0.7%). Like atoms' core levels in the perfect cells differ by up to 0.04 eV, and mostly by under 0.01, so a shift of under 0.1 eV means little. Searching 61 defects again, with three times the random moves, found a lower state at 7 of their 183 stable charges (4%).", "notes": ["Of the reference Pt_Si(0): In the search for starts, another spin was too close to this closed shell to tell which is lower.", "With one k-point, atoms that should be alike beside a deep defect in silicon can differ in their places and shifts, and the most shifted of them is the one given. ", "In our tests on a few gas molecules, the frozen core of this PAW file for Si made Si 2p shifts about 10% larger than all-electron ΔSCF's in PySCF with bonds to F or Cl, and about 20% with bonds to O."], "lines": [{"line": "Pt 4f", "atom": "Pt1", "which": "the defect's own Pt", "neighbours_in_r²SCAN": "4 Si at 2.37 Å", "against": "the line of Pt_Si(0) in the same crystal", "no_value": {"r²SCAN": "With the core hole, the far atoms feel about half of the usual charge or less, by a rough test of ours. So unless a filled defect level is only polarised, the valence band may have given the defect much of an electron, leaving a hole spread over the cell, whose energy this cell can't give."}}, {"line": "Si 2p", "atom": "Si2", "which": "the Si whose bonds the defect changes most, or one of several such, which is on or near a site of its own, 2.4 Å from the nearest part of the defect", "neighbours_in_r²SCAN": "1 Pt at 2.37 Å and 3 Si at 2.37 Å", "against": "the line of Si in the perfect crystal", "no_value": {"r²SCAN": "With the core hole, a level was partly filled."}}], "structure_in_r²SCAN": {"shape": "One Pt lies on a 4-fold site of Si, with 4 Si at 2.37 Å.", "largest_force_eV_per_Å": 0.02, "triplet_above_the_closed_shell_at_this_structure_and_k_point_eV": 0.44, "references": {"Pt_Si(0)": "One Pt lies on a 4-fold site of Si, with 4 Si at 2.33 to 2.35 Å."}, "primitive_cell_Å": ["0.0000 2.7221 -2.7221", "-2.7221 -2.7221 0.0000", "0.0000 2.7221 2.7221"], "supercell_matrix": [[-3, -6, -3], [-3, 0, 3], [-3, 0, -3]], "nearest_image_Å": 16.3}, "run_times": ["r²SCAN relaxation in VASP, with core levels and a triplet's single point, 2 runs (216 atoms): 749 to 831 s each on 16 vCPUs (AMD EPYC, Intel Xeon).", "r²SCAN relaxation of the perfect cell in VASP, with core levels and Bader charges (216 atoms): 466 s on 16 vCPUs (AMD EPYC).", "r²SCAN single point in VASP, and its Bader charges in critic2 (216 atoms): 447 s on 16 vCPUs (Intel Xeon).", "r²SCAN single points without a core hole and with each, in VASP, from a semilocal warm-up, 3 runs (216 atoms): 386 to 3,146 s each on 16 vCPUs (AMD EPYC, Intel Xeon)."]}